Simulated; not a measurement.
{"step": "Ta(NH3)I5* → Ta(NH2)I5* + H*", "face": "ε-TaN(10-11)", "about": "Part of a network of reactions for the thermal atomic layer deposition of TaN on itself. The slab was cut from the crystal at rev-vdW-DF2's lattice (a = 5.210, c = 2.913 Å), and is 9.2 Å thick, with its lowest 58% of atoms held and N outermost. In rev-vdW-DF2 it had the lowest surface energy of 12 endings with the film's own formula, of 4 low-index faces that aren't polar, each in its smallest cell. In rev-vdW-DF2's tests of this slab with Cl, CO and an adatom, a finer k-mesh than the energies' moved an energy of adsorption by up to 0.02 eV (0.7%), a wider cell (where the site was the same) by 0.006 eV (0.3%), and more held layers by 0.03 eV (1.1%), where the percentages are of those energies' mean size. Vibrations are taken on a rigid slab, so by the reduced mass the stretch of a bond to one of its N, other than H's, can be a quarter or more too low. The film is taken to be this form of the crystal, though it may grow in another, or be amorphous.", "method": "Plane-wave PAW DFT in our DFT code. rev-vdW-DF2 made the structures and vibrations, from starts that learned potentials proposed, and r²SCAN+rVV10, optB88-vdW and RPBE are single points on those structures. optB88-vdW is close kin to rev-vdW-DF2, so their agreement shows little, and RPBE has no dispersion, so it binds large fragments too weakly. A star marks what is adsorbed. Each fragment is alone in its cell on a clean face, where a film that grows is crowded and rough. Energies are electronic, with no zero-point energy unless they say so. The slab is Ta48N48, with its lowest 56 atoms held, in a cell of 1.12 nm² by 27.5 Å, with a dipole correction. Its k-mesh is 2×2 shifted for structures and 3×3 shifted for energies, which are extrapolated from a Gaussian smearing of 0.2 eV. Each energy had a search for lower electronic states. rev-vdW-DF2's also tested for a magnet, and the other methods have spin only where it found one. Wavenumbers are with the slab held still, so by the reduced mass the stretch of a bond to one of its atoms is too low, by up to about half where that atom is much the lighter. Reactants and products are each at their lowest found, and apart, from runs that aren't among those timed here. Atoms count as bonded within 1.22 times the sum of their covalent radii plus 0.1 Å, and hollows of different stacking aren't told apart.", "search": "The learned potential PET-MAD began 18 scans and 40 guesses with the bonds half made, and refined the lowest, which it also tried at 24 other places. Another learned potential climbed from 32 copies of the lowest tops. DFT tried 3 of the lowest paths, and a lower one may exist. Moves between sites and conformers are taken to be faster than the step. One calculator jumped between all these structures, which is the likely cause of any warning on its trajectory's energy.", "known_errors": ["Against 15 barriers of small molecules on Ru, Rh, Ir and NiAl, derived from measurements (three are those of functionals that match molecular beams, one of them RPBE), the mean absolute error was 0.41 eV (46% of the mean size) in rev-vdW-DF2, 0.50 (55%) in r²SCAN+rVV10, 0.35 (39%) in optB88-vdW and 0.16 (18%) in RPBE. On average rev-vdW-DF2 put the 7 from the gas 0.56 eV (77%) too low, the 5 splittings on the surface 0.29 eV (31%) too low and the 3 recombinations 0.28 eV (22%) too high. In rev-vdW-DF2, 29 differences between them of over 0.2 eV (0.87 on average) were 58% off, and 86% had the right sign. So rev-vdW-DF2 missed our pass mark (0.2 eV and 25%, with differences under 50% off and 85% right in sign). RPBE met it. Trends between faces are barely tested. No measured case had a halogen, a precursor or a large ligand, or was on Mo or a silicide.", "In all 26 whole reactions that were checked against tabulated enthalpies (of metal halides, carbonyls and RuO₄), all four methods put the way from the gaseous precursor to the film too far uphill, by a mean 1.6 to 1.9 eV a molecule (47% to 57% of the mean size). Their spread doesn't show this error, and how it's shared among the steps is unknown.", "A random 162 steps were searched again on PET-MAD alone, about three times as hard and from another seed. In rev-vdW-DF2 its top was over 0.1 eV lower (about 14% of a typical barrier) in 24, and that much higher in 11. Only 10 of the lower ones were converged saddles that lead to the products, and those were at most 0.5 eV lower.", "As a test of the program alone, VASP made r²SCAN+rVV10 single points on the same structures for 1099 steps of smaller fragments without spin. Its barriers differed from our DFT code's by a mean 0.004 eV (0.6% of their mean size), and by at most 0.03."], "outcome": "The top is a saddle that was converged on DFT's forces, with a negative curvature along its mode. DFT relaxations from its two sides gave the structures before and after it. Those could stop at 0.05 eV/Å, so either may be a shelf and no true minimum.", "top_above_the_reactants_eV": {"rev-vdW-DF2": 0.25, "r²SCAN+rVV10": 0.33, "optB88-vdW": 0.29, "RPBE": 0.35, "range": "0.10 eV, 33% of their mean size (0.08 eV without RPBE)"}, "reaction_energy_eV": {"rev-vdW-DF2": -1.02, "r²SCAN+rVV10": -0.97, "optB88-vdW": -1.07, "RPBE": -0.97, "range": "0.10 eV, 10% of their mean size (0.10 eV without RPBE)", "signs": "agree"}, "rates": {"about": "By transition-state theory, at kT/h over the highest in free energy of the top and the two sides, with no tunnelling, diffusion or count of equivalent paths. Where two fragments meet, a constant is per site, and is to be multiplied by both coverages. The adsorbate's atoms vibrate harmonically on a rigid slab, with imaginary modes and those under 50 cm⁻¹ raised to that, which understates the entropy of what is loosely bound.", "°C": [200, 300, 400], "forward": {"rev-vdW-DF2_zero_point_change_to_the_top_eV": -0.16, "rev-vdW-DF2_prefactor_over_the_top_at_300_°C_per_s": "3.4e+12", "log10_rate_constant_per_s": {"rev-vdW-DF2": [11.5, 11.7, 11.9], "r²SCAN+rVV10": [10.6, 11.0, 11.3], "optB88-vdW": [11.0, 11.3, 11.6], "RPBE": [10.4, 10.8, 11.1], "range": [1.1, 0.9, 0.8], "range_without_RPBE": [0.9, 0.7, 0.6]}}, "backward": {"rev-vdW-DF2_zero_point_change_to_the_top_eV": 0.0, "rev-vdW-DF2_prefactor_over_the_top_at_300_°C_per_s": "1.7e+12", "log10_rate_constant_per_s": {"rev-vdW-DF2": [-1.4, 1.0, 2.7], "r²SCAN+rVV10": [-1.7, 0.7, 2.4], "optB88-vdW": [-2.4, 0.2, 2.0], "RPBE": [-1.8, 0.6, 2.3], "range": [1.0, 0.8, 0.7], "range_without_RPBE": [1.0, 0.8, 0.7]}}}, "in_rev-vdW-DF2": {"apart": {"Ta(NH3)I5*": "I to 1 Ta; I to 2 Ta; I to 3 Ta", "Ta(NH2)I5*": "I to 3 Ta; I to 1 Ta; I to 2 Ta", "H*": "H to 2 Ta"}, "along_the_path": {"before": {"eV_against_the_top_on_the_structures_mesh": -0.25, "parting_N7–H8_Å": 1.05, "bonded": "I to 1 Ta; I to 2 Ta; I to 3 Ta"}, "top": {"eV_against_the_top_on_the_structures_mesh": 0.0, "parting_N7–H8_Å": 1.33, "bonded": "I to 1 Ta; I to 2 Ta; I to 3 Ta; H to 1 N"}, "after": {"eV_against_the_top_on_the_structures_mesh": -0.42, "parting_N7–H8_Å": 2.91, "bonded": "I to 1 Ta; I to 2 Ta; I to 3 Ta; H to 1 N"}}, "at_the_top": {"bonds_to_the_slab_Å": {"I2–Ta(s)": [2.88], "I3–Ta(s)": [2.85, 3.11], "I4–Ta(s)": [2.87, 3.16, 3.34], "H8–N(s)": [1.28]}, "own_bonds_Å": {"Ta1–I2": 2.87, "Ta1–I3": 3.1, "Ta1–I4": 3.08, "Ta1–I5": 2.7, "Ta1–I6": 2.69, "Ta1–N7": 2.12, "N7–H8": 1.33}, "bader_charge_e": -0.74, "bader_charges_e": {"Ta1": 1.56, "I2": -0.48, "I3": -0.48, "I4": -0.5, "I5": -0.43, "I6": -0.42, "N7": -1.19}, "work_function_eV": {"clean": 4.28, "with_it": 4.64}, "d_band_centre_of_the_bonded_atoms_when_clean_eV": 0.91, "moment_of_the_cell_μB": 1.55, "largest_move_of_a_slab_atom_Å": 0.11, "wavenumbers_cm-1": "1188i 14 20 24 40 47 52 54 55 63 67 73 85 103 119 125 127 166 182 204 376 476 545 712 751 1298 1392 1506 3328 3404", "structure_Å": "Ta1 0.00 0.00 3.20; I2 1.49 -2.23 2.19; I3 -2.49 -0.94 1.61; I4 2.12 1.53 1.57; I5 1.60 0.98 5.15; I6 -1.39 -1.39 5.05; N7 -0.98 1.80 2.67; H8 -1.11 1.87 1.35; H9 -1.95 1.87 3.01; H10 -0.49 2.65 2.96; Ta(s) 2.47 -1.84 -0.49; Ta(s) -1.64 -1.86 -1.23; Ta(s) -2.98 0.87 -0.54; Ta(s) 3.73 0.75 -1.26; Ta(s) 0.27 0.77 -0.87; Ta(s) 2.46 3.43 -0.54; N(s) -1.25 1.79 0.08"}}, "notes": ["Past the top further bonds part, to give Ta(NH2)I4* + H* + I*, so the path doesn't end at the equation's products, and any backward rate follows only from detailed balance."], "run_times": ["a search for a fragment's poses with the learned potential PET-MAD (106 atoms): 952 s on 16 vCPUs (Intel Xeon).", "a search for a step's saddles with the learned potential PET-MAD (106 atoms): 1,740 s on 16 vCPUs (AMD EPYC).", "rev-vdW-DF2 search for a saddle and its ends in our DFT code, with the learned potential PET-MAD choosing the steps, 2 runs (106 atoms): 2,108 to 3,723 s each on 16 vCPUs (AMD EPYC, Intel Xeon).", "rev-vdW-DF2 relaxation of a slab in our DFT code (96 atoms): 72 s on 16 vCPUs (AMD EPYC).", "rev-vdW-DF2 single point on a slab in our DFT code, with a search for lower electronic states, 2 runs (96 atoms): 88 to 674 s each on 16 vCPUs (AMD EPYC, Intel Xeon).", "r²SCAN+rVV10 single point on a slab in our DFT code, with a search for lower electronic states (96 atoms): 280 s on 16 vCPUs (AMD EPYC).", "optB88-vdW single point on a slab in our DFT code, with a search for lower electronic states (96 atoms): 127 s on 16 vCPUs (Intel Xeon).", "RPBE single point on a slab in our DFT code, with a search for lower electronic states (96 atoms): 103 s on 16 vCPUs (Intel Xeon).", "searches for saddles and their ends with a learned potential, and not DFT (106 atoms): 43 s on one shared H100.", "rev-vdW-DF2 single point on a slab in our DFT code, with a search for lower electronic states (106 atoms): 580 s on 32 vCPUs (AMD EPYC).", "r²SCAN+rVV10 single point on a slab in our DFT code, with a search for lower electronic states (106 atoms): 1,414 s on 32 vCPUs (AMD EPYC).", "optB88-vdW single point on a slab in our DFT code, with a search for lower electronic states (106 atoms): 580 s on 32 vCPUs (AMD EPYC).", "RPBE single point on a slab in our DFT code, with a search for lower electronic states (106 atoms): 673 s on 32 vCPUs (Intel Xeon).", "rev-vdW-DF2 force constants of an adsorbate by finite differences in our DFT code, 2 runs (106 atoms): 2,695 to 3,264 s each on 16 vCPUs (Intel Xeon)."]}